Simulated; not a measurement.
{"formula": "NaTi2O4", "space_group": "Pnma", "property": "magnetic ground state among collinear orders", "method": {"name": "r²SCAN+U (U = 1.4 eV on Ti)", "program": "dft", "known_error": "On oxides and halides with a U in our tests, it told rightly whether a magnet has a net moment or is an antiferromagnet in 158 of 184, missed measured ordered moments by 0.3 μB on average, and gave an order to 10 of 11 that really have none. Its competing phases and elements may have used one too. Put on one zero, their energies agreed within 0.13 meV per atom in nine of ten, but about one magnetic run in fifty ended in another state."}, "notes": ["The moments are spins alone, and a site's is that within a sphere whose radius is about 0.4 of its atom's shortest bond.", "A label such as Ti1 counts that element's sites, in the structure's order.", "The polarisation is averaged over about 0.1 eV.", "A real form can lie above another if it is made at high pressure or temperature. DFT can also misrank two forms, as r²SCAN puts rutile above anatase, and hcp Co above bcc.", "A U can give moments to a compound with one d electron that really has none, as it does the metal SrVO₃, and VO₂, whose ions really pair."], "caution": "Some of these results are doubtful; see the notes after them.", "values": {"magnetic_order": "ferromagnetic", "kind_of_order_is_decided_in_this_method": false, "net_moment_μB_per_formula_unit": 1.0, "magnetisation_T": 0.16, "site_moments_μB": {"Ti1": 0.39, "Ti2": 0.33}, "spin_polarisation_at_fermi_level_percent": 100, "whole_band_gap_of_the_insulating_spin_eV": 3.98, "list_of_orders": [{"order": "parallel spins", "energy_meV_per_magnetic_atom": 0}, {"order": "spins opposed in none of the Ti1–Ti1 pairs at 2.96 Å, all at 3.06 Å, all of the Ti2–Ti2 pairs at 3.08 Å and none of the Ti1–Ti2 pairs at 3.66 Å", "energy_meV_per_magnetic_atom": 1.4}, {"order": "spins opposed in none of the Ti1–Ti1 pairs at 2.96 Å, none at 3.06 Å, half of the Ti2–Ti2 pairs at 3.08 Å and 1/4 of the Ti1–Ti2 pairs at 3.66 Å", "energy_meV_per_magnetic_atom": 1.5}, {"order": "spins opposed in all of the Ti1–Ti1 pairs at 2.96 Å and half at 3.06 Å (0.4 μB on only half of the Ti)", "energy_meV_per_magnetic_atom": 81}]}, "structure": {"cell": {"a": 9.263, "b": 2.957, "c": 10.755}, "sites": [["Na", "4c", 0.2442, 0.25, 0.1519], ["Ti", "4c", 0.0665, 0.25, 0.3894], ["Ti", "4c", 0.0808, 0.25, 0.8953], ["O", "4c", 0.0792, 0.25, 0.5697], ["O", "4c", 0.2888, 0.25, 0.8486], ["O", "4c", 0.3878, 0.25, 0.5215], ["O", "4c", 0.4797, 0.25, 0.2806]], "relaxed_in": "r²SCAN+U (U = 1.4 eV on Ti)", "starting_structure": "a measured one from the Crystallography Open Database"}, "ground_state": {"method": "r²SCAN+U", "program": "dft", "energy_above_hull_meV_per_atom": 7}, "notes_on_the_results": {"notes": ["A like structure relaxes to a lower minimum, which may have another magnetic order, so the kind of order isn't decided.", "By their coarse meshes of k-points, the list's energies can be several meV off.", "The crystal lies 7 meV per atom above another structure of this formula, one from the Materials Project in space group P2_1/c, which starts out like this one and relaxes to a lower minimum.", "The magnetic order is undecided, since the lowest states are too close to rank with confidence. One of them has opposed spins and no net moment, and the values are for another.", "This is the lowest state found from 53 collinear starts. The list's distances and energies, per Ti, are from rougher runs with fewer k-points, on the structure relaxed from parallel spins. With the two compared states relaxed and with the full k-points, the best other state lies 2.0 meV per Ti higher. The list leaves out further states, from +2.0 up.", "The electrons with a U may settle in several states, and this is the lowest that a search found in this cell.", "The ground state's Fermi level lies about 1.0 eV above a gap of about 2.3 eV, with 4 electrons between them for every 28 atoms. It is a half-metal, with its gap in the minority spin.", "The crystal comes out as a metal with its U, which suits insulators: a U favours moments, and an order of charges or orbitals that would open a gap can be missed."]}}